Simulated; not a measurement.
{"material": "NiGe on In₂AsP(110)", "family": "semiconductors under one contact", "design": {"semiconductor": "In2AsP", "face": "(110)", "contact": "NiGe"}, "name": "NiGe on In₂AsP(110)", "semiconductor": "In2AsP", "semiconductor_face": "(110)", "contact": "NiGe", "contact_structure": "MnP type", "contact_space_group": "Pnma", "spin": "none, so any magnetic order is left out", "terminating_element": null, "segregated_element": null, "method": "Periodic cells of alternating semiconductor and contact, each with two interfaces and its own orientation of the contact, which takes the strain. The learned potential PET-MAD chose each cell's endings and arrangement. Our DFT code then relaxed all but the semiconductor's middle in r²SCAN (PAW, 480 eV). A barrier joins r²SCAN's Fermi level to the bulk's HSE06 band edges through the electrostatic potential in that middle, with spin–orbit coupling in the valence edge. It and the interface energy are means of the cell's two interfaces. The interface energy is against the bulk semiconductor and the strained contact, whose strain energy is the learned potential's, at the chemical potentials given, which are in the middle of any range that is left free, and against the pure element for any added atoms. That with no reservoir has each cell at the potentials that favour it least, of those that the two crystals allow with the difference between the two mixed elements held as given. A relaxation has settled once its forces are under 0.12 eV/Å and the next step promises under 0.03 eV, or once they are under 0.35 eV/Å and two steps have gained under 0.03 eV.", "check_against_measurements": {"summary": "The calculated electron barriers were compared with 84 published values, for cleanly laid metals and a few silicides on 16 semiconductors, and their difference between two semiconductors under one contact was 0.42 eV off (root mean square), or 0.38 eV without two partly finished cases. Diamond, SiC, GaN and ZnO were then set aside, as their barriers had been 0.6 to 1.2 eV off in separate checks of changing the contact, and on the other eleven it was 0.30 eV off, against 0.58 eV for predicting none, with barriers that were 0.16 eV too low on average, and nearly 0.4 eV on ZnS, ZnTe and CdTe. The difference between two contacts on one III–V crystal was worse than predicting none, and so was that between two nitrides or other such compounds on Si or Ge. On Ge, counting a later comparison, six of the seven contacts that were calculated under 0.35 eV measure 0.49 to 0.60. The ordered alloys, InAs, GaSb, AlSb, AlP, BP, BAs, BeTe, CdSe, the polar faces of CdS, compound contacts on any of these but Si and Ge, hole barriers, interface energies and the effect of changing the face are unchecked.", "properties": {"electron barrier": {"bar": "missed, with an error in a change of 0.42 eV, against a bar of 0.40 and 1.50 for predicting no change, once two partly finished cases are counted", "least_change_taken_as_resolved": "0.45 eV"}}, "failed": {"a barrier's change between two contacts on one III–V crystal": "an error in a change of 0.22 eV, against a bar of 0.40 and 0.17 for predicting no change", "a barrier's change between two nitrides or other such compounds on Si or Ge": "an error in a change of 0.36 eV, against a bar of 0.40 and 0.26 for predicting no change"}}, "notes": ["arsenic's chemical potential is against its layers as r²SCAN relaxed them, which lie much further apart than in grey arsenic", "every interface is clean and at 0 K; the search lets the outer 3 to 4 Å of each crystal mix, which for a reactive metal can take up most or all of the contact, as that may be only 11 Å thick", "the search is short and can miss the lowest arrangement, and the barriers have no image lowering or band bending", "the k-mesh is shifted to leave out the zone's centre, so states at a band's very edge aren't sampled; a negative barrier means that the Fermi level lies in the band, and its size is rough", "VASP supplied the band edges' small steps from the k-mesh to the true extrema, and the spin–orbit shift", "the two mixed elements' chemical potentials differ as the energies of formation of InAs and InP do, or as nearly as the contact allows", "In₂AsP is an ordered crystal, which stands for the alloy with equal parts"], "caution": "Some of these results are doubtful; see the notes after them.", "electron_barrier_eV": -0.09, "hole_barrier_eV": 0.84, "hse06_band_gap_eV": 0.75, "interface_energy_J_per_m2": 0.82, "interface_energy_with_no_reservoir_J_per_m2": 1.01, "values_are": "means over the cells", "cells_without_a_result": 0, "barrier_standard_error_eV": 0.08, "barrier_standard_error_is": "from the 0.14 eV by which such a contact's cells usually scatter", "chemical_potentials_against_the_elements_eV": {"In": -0.37, "As": -0.39, "P": -0.37, "Ni": -0.26, "Ge": -0.26}, "cells": [{"contact_face": "(100)", "contact_strains_percent": [3.4, -1.5], "area_angstrom2": 102.0, "formula": "As24Ge50In53Ni60P29", "electron_barrier_eV": -0.18, "hole_barrier_eV": 0.93, "interface_energy_J_per_m2": 0.73, "k_mesh": [4, 2, 1], "largest_force_eV_per_angstrom": 0.062, "relaxation_settled": true, "thickest_mixed_layer_angstrom": 0.0, "contact_atoms": 110, "contact_atoms_over_3.6_angstrom_from_the_semiconductors": 70, "structure_from_the_learned_potential": {"lattice_angstrom": [[0.0, 6.001, 0.0], [-16.992, 0.0, 0.0], [0.175, -2.938, 41.798]], "species": ["Ni", "Ni", "Ni", "Ni", "Ni", "Ni", "Ni", "Ni", "Ni", "Ni", "Ge", "Ge", "Ge", "Ge", "Ge", "Ge", "Ge", "Ge", "Ge", "Ge", "Ni", "Ni", "Ni", "Ni", "Ni", "Ni", "Ni", "Ni", "Ni", "Ni", "P", "P", "P", "P", "In", "In", "In", "P", "In", "In", "In", "As", "As", "In", "In", "In", "As", "As", "In", "In", "P", "P", "P", "P", "In", "In", "As", "As", "As", "As", "In", "In", "In", "In", "In", "P", "In", "P", "In", "P", "In", "P", "As", "As", "As", "As", "In", "In", "In", "In", "In", "P", "In", "P", "In", "P", "In", "P", "As", "As", "As", "As", "In", "In", "In", "In", "In", "P", "In", "P", "In", "P", "In", "P", "In", "As", "As", "In", "In", "As", "As", "In", "In", "In", "P", "P", "P", "In", "In", "P", "As", "As", "In", "In", "In", "As", "As", "In", "P", "In", "In", "In", "In", "P", "P", "P", "Ni", "Ni", "Ni", "Ni", "Ni", "Ni", "Ni", "Ni", "Ni", "Ni", "Ge", "Ge", "Ge", "Ge", "Ge", "Ge", "Ge", "Ge", "Ge", "Ge", "Ni", "Ni", "Ni", "Ni", "Ni", "Ni", "Ni", "Ni", "Ni", "Ni", "Ge", "Ge", "Ge", "Ge", "Ge", "Ge", "Ge", "Ge", "Ge", "Ge", "Ni", "Ni", "Ni", "Ni", "Ni", "Ni", "Ni", "Ni", "Ni", "Ni", "Ge", "Ge", "Ge", "Ge", "Ge", "Ge", "Ge", "Ge", "Ge", "Ge", "Ni", "Ni", "Ni", "Ni", "Ni", "Ni", "Ni", "Ni", "Ni", "Ni", "Ge", "Ge", "Ge", "Ge", "Ge", "Ge", "Ge", "Ge", "Ge", "Ge"], "cartesian_positions_angstrom": [[-12.492, 5.885, -16.115], [-9.122, 5.821, -16.021], [-15.851, 5.829, -15.949], [-5.764, 5.844, -15.893], [-2.292, 5.838, -15.867], [-10.776, 3.48, -15.982], [-14.194, 3.468, -15.932], [-7.464, 3.453, -15.857], [-0.558, 3.437, -15.809], [-4.021, 3.435, -15.777], [-10.806, 1.221, -15.144], [-14.15, 1.201, -15.032], [-7.497, 1.168, -14.929], [-0.547, 1.15, -14.894], [-4.027, 1.136, -14.853], [-12.475, 4.296, -14.457], [-9.2, 4.194, -14.3], [-15.78, 4.175, -14.237], [-5.769, 4.187, -14.208], [-2.28, 4.161, -14.175], [-12.395, 0.526, -13.567], [-9.313, 0.513, -13.455], [-15.76, 0.511, -13.38], [-11.038, 2.76, -13.388], [-5.826, 0.516, -13.328], [-2.245, 0.497, -13.305], [-13.871, 2.79, -13.316], [-7.538, 2.806, -13.257], [-0.486, 2.795, -13.21], [-4.058, 2.799, -13.18], [-15.632, 2.254, -12.07], [-2.258, 2.233, -11.997], [-5.838, 2.21, -11.971], [-9.328, 2.193, -12.081], [-14.057, 5.277, -11.944], [-7.595, 5.287, -11.921], [-10.882, 5.113, -11.921], [-12.416, 1.901, -11.881], [-4.05, 5.289, -11.914], [-0.482, 5.255, -11.899], [-10.569, 2.674, -9.722], [-12.741, 4.479, -9.685], [-8.467, 4.466, -9.548], [-14.94, 2.862, -9.592], [-6.304, 2.932, -9.496], [-2.145, 2.928, -9.488], [-0.034, 4.498, -9.439], [-4.218, 4.534, -9.432], [-12.745, 5.997, -7.487], [-8.479, 6.03, -7.441], [-10.623, 1.453, -7.467], [-14.847, 1.473, -7.448], [-6.373, 1.48, -7.412], [-2.121, 1.49, -7.402], [-0.002, 0.084, -7.38], [-4.241, 0.094, -7.362], [-12.744, 4.501, -5.309], [-8.496, 4.501, -5.309], [-4.248, 4.501, -5.309], [-16.992, 4.501, -5.309], [-14.868, 2.953, -5.309], [-10.62, 2.953, -5.309], [-6.372, 2.953, -5.309], [-2.124, 2.953, -5.309], [-12.744, 0.047, -3.186], [-14.868, 1.5, -3.186], [-8.496, 0.047, -3.186], [-10.62, 1.5, -3.186], [-4.248, 0.047, -3.186], [-6.372, 1.5, -3.186], [-16.992, 0.047, -3.186], [-2.124, 1.5, -3.186], [-12.744, 4.501, -1.062], [-8.496, 4.501, -1.062], [-4.248, 4.501, -1.062], [-16.992, 4.501, -1.062], [-14.868, 2.953, -1.062], [-10.62, 2.953, -1.062], [-6.372, 2.953, -1.062], [-2.124, 2.953, -1.062], [-12.744, 0.047, 1.062], [-14.868, 1.5, 1.062], [-8.496, 0.047, 1.062], [-10.62, 1.5, 1.062], [-4.248, 0.047, 1.062], [-6.372, 1.5, 1.062], [-16.992, 0.047, 1.062], [-2.124, 1.5, 1.062], [-12.744, 4.501, 3.186], [-8.496, 4.501, 3.186], [-4.248, 4.501, 3.186], [-16.992, 4.501, 3.186], [-14.868, 2.953, 3.186], [-10.62, 2.953, 3.186], [-6.372, 2.953, 3.186], [-2.124, 2.953, 3.186], [-12.744, 0.047, 5.309], [-14.868, 1.5, 5.309], [-8.496, 0.047, 5.309], [-10.62, 1.5, 5.309], [-4.248, 0.047, 5.309], [-6.372, 1.5, 5.309], [-16.992, 0.047, 5.309], [-2.124, 1.5, 5.309], [-10.624, 2.992, 7.374], [-8.474, 4.478, 7.404], [-12.771, 4.479, 7.405], [-14.918, 2.957, 7.417], [-6.328, 2.956, 7.417], [-4.219, 4.51, 7.469], [-0.034, 4.511, 7.47], [-2.128, 2.912, 7.473], [-12.742, 0.106, 9.441], [-8.519, 0.106, 9.438], [-10.63, 1.524, 9.474], [-14.898, 1.453, 9.52], [-6.359, 1.451, 9.518], [-0.046, 0.021, 9.628], [-4.218, 0.02, 9.627], [-2.132, 1.522, 9.684], [-12.709, 4.555, 11.521], [-8.546, 4.555, 11.517], [-10.629, 2.964, 11.567], [-6.495, 2.916, 11.585], [-14.762, 2.914, 11.592], [-16.942, 4.392, 11.727], [-4.312, 4.391, 11.726], [-2.131, 2.86, 11.944], [-2.129, 1.256, 14.002], [-12.475, 5.362, 13.987], [-8.787, 5.36, 13.982], [-16.152, 5.368, 14.028], [-5.11, 5.371, 14.022], [-6.975, 2.272, 14.06], [-14.287, 2.273, 14.07], [-10.632, 2.284, 14.077], [-12.45, 2.849, 15.245], [-8.809, 2.847, 15.24], [-10.626, 0.545, 15.358], [-6.991, 0.574, 15.388], [-14.268, 0.574, 15.398], [-15.91, 2.865, 15.415], [-5.352, 2.862, 15.404], [-2.13, 2.785, 15.556], [-3.53, 0.628, 15.559], [-0.736, 0.629, 15.567], [-10.626, 4.208, 16.187], [-3.709, 4.311, 16.314], [-0.56, 4.313, 16.326], [-7.087, 4.252, 16.244], [-14.169, 4.252, 16.258], [-8.853, 1.182, 16.899], [-12.4, 1.182, 16.902], [-15.891, 1.233, 17.023], [-5.372, 1.234, 17.012], [-2.139, 1.297, 17.311], [-12.368, 3.494, 17.821], [-8.875, 3.495, 17.818], [-5.436, 3.537, 17.965], [-15.826, 3.535, 17.972], [-10.622, 5.898, 17.895], [-2.144, 3.564, 18.088], [-7.129, 5.902, 17.954], [-14.123, 5.908, 17.961], [-0.471, 5.86, 18.12], [-3.811, 5.855, 18.113], [-3.847, 2.22, 19.141], [-7.184, 2.207, 18.947], [-10.619, 2.212, 18.891], [-14.066, 2.215, 18.953], [-0.44, 2.227, 19.146], [-2.149, 5.187, 19.731], [-5.525, 5.177, 19.627], [-8.9, 5.188, 19.461], [-12.34, 5.192, 19.46], [-15.739, 5.188, 19.624], [-2.153, 2.915, 20.705], [-5.559, 2.913, 20.636], [-8.907, 2.914, 20.495], [-12.326, 2.919, 20.49], [-15.706, 2.926, 20.619], [-3.852, 0.514, 20.728], [-7.226, 0.532, 20.59], [-10.613, 0.515, 20.516], [-14.018, 0.527, 20.582], [-0.444, 0.51, 20.72], [-3.856, 4.237, 21.738], [-7.239, 4.253, 21.615], [-10.612, 4.237, 21.535], [-14.006, 4.247, 21.602], [-0.44, 4.232, 21.717], [-2.152, 1.234, 22.308], [-5.548, 1.245, 22.26], [-8.921, 1.241, 22.132], [-12.309, 1.238, 22.116], [-15.723, 1.237, 22.222], [-2.144, 3.515, 23.316], [-5.551, 3.526, 23.278], [-8.919, 3.517, 23.151], [-12.304, 3.519, 23.128], [-15.722, 3.518, 23.226], [-3.857, 5.922, 23.357], [-7.231, 5.91, 23.25], [-10.61, 5.911, 23.163], [-14.018, 5.925, 23.213], [-0.438, 5.923, 23.326], [-3.853, 2.19, 24.379], [-7.243, 2.169, 24.267], [-10.612, 2.18, 24.157], [-14.02, 2.184, 24.201], [-0.424, 2.184, 24.34], [-2.131, 5.213, 24.928], [-5.56, 5.21, 24.907], [-8.92, 5.2, 24.765], [-12.318, 5.241, 24.726], [-15.714, 5.203, 24.833]]}, "structure_relaxed_in_r2scan": {"lattice_angstrom": [[0.0, 6.001, 0.0], [-16.992, 0.0, 0.0], [0.173, -2.953, 41.803]], "species": ["Ni", "Ni", "Ni", "Ni", "Ni", "Ni", "Ni", "Ni", "Ni", "Ni", "Ge", "Ge", "Ge", "Ge", "Ge", "Ge", "Ge", "Ge", "Ge", "Ge", "Ni", "Ni", "Ni", "Ni", "Ni", "Ni", "Ni", "Ni", "Ni", "Ni", "P", "P", "P", "P", "In", "In", "In", "P", "In", "In", "In", "As", "As", "In", "In", "In", "As", "As", "In", "In", "P", "P", "P", "P", "In", "In", "As", "As", "As", "As", "In", "In", "In", "In", "In", "P", "In", "P", "In", "P", "In", "P", "As", "As", "As", "As", "In", "In", "In", "In", "In", "P", "In", "P", "In", "P", "In", "P", "As", "As", "As", "As", "In", "In", "In", "In", "In", "P", "In", "P", "In", "P", "In", "P", "In", "As", "As", "In", "In", "As", "As", "In", "In", "In", "P", "P", "P", "In", "In", "P", "As", "As", "In", "In", "In", "As", "As", "In", "P", "In", "In", "In", "In", "P", "P", "P", "Ni", "Ni", "Ni", "Ni", "Ni", "Ni", "Ni", "Ni", "Ni", "Ni", "Ge", "Ge", "Ge", "Ge", "Ge", "Ge", "Ge", "Ge", "Ge", "Ge", "Ni", "Ni", "Ni", "Ni", "Ni", "Ni", "Ni", "Ni", "Ni", "Ni", "Ge", "Ge", "Ge", "Ge", "Ge", "Ge", "Ge", "Ge", "Ge", "Ge", "Ni", "Ni", "Ni", "Ni", "Ni", "Ni", "Ni", "Ni", "Ni", "Ni", "Ge", "Ge", "Ge", "Ge", "Ge", "Ge", "Ge", "Ge", "Ge", "Ge", "Ni", "Ni", "Ni", "Ni", "Ni", "Ni", "Ni", "Ni", "Ni", "Ni", "Ge", "Ge", "Ge", "Ge", "Ge", "Ge", "Ge", "Ge", "Ge", "Ge"], "cartesian_positions_angstrom": [[-12.49, 5.889, -16.099], [-9.114, 5.849, -16.01], [-15.857, 5.84, -15.93], [-5.76, 5.846, -15.861], [-2.292, 5.835, -15.831], [-10.779, 3.514, -15.979], [-14.19, 3.497, -15.932], [-7.451, 3.485, -15.852], [-0.573, 3.457, -15.802], [-4.015, 3.453, -15.764], [-10.813, 1.251, -15.159], [-14.15, 1.219, -15.046], [-7.482, 1.199, -14.932], [-0.552, 1.173, -14.885], [-4.02, 1.156, -14.828], [-12.467, 4.311, -14.421], [-9.202, 4.224, -14.295], [-15.771, 4.178, -14.223], [-5.777, 4.188, -14.156], [-2.272, 4.158, -14.119], [-12.398, 0.55, -13.578], [-9.311, 0.54, -13.5], [-15.747, 0.507, -13.403], [-11.0, 2.775, -13.367], [-5.829, 0.514, -13.332], [-2.236, 0.484, -13.306], [-13.872, 2.795, -13.316], [-7.576, 2.842, -13.256], [-0.456, 2.833, -13.205], [-4.06, 2.836, -13.175], [-15.621, 2.215, -12.067], [-2.248, 2.225, -12.02], [-5.857, 2.206, -11.992], [-9.318, 2.134, -12.042], [-14.035, 5.286, -11.959], [-7.607, 5.303, -11.959], [-10.865, 5.192, -11.887], [-12.414, 1.911, -11.897], [-4.048, 5.305, -11.93], [-0.466, 5.262, -11.929], [-10.565, 2.674, -9.711], [-12.764, 4.431, -9.68], [-8.472, 4.472, -9.578], [-14.967, 2.841, -9.582], [-6.305, 2.919, -9.515], [-2.152, 2.915, -9.507], [-0.046, 4.498, -9.462], [-4.224, 4.527, -9.446], [-12.746, 5.988, -7.511], [-8.479, 6.025, -7.459], [-10.622, 1.448, -7.435], [-14.862, 1.46, -7.424], [-6.371, 1.481, -7.406], [-2.126, 1.49, -7.396], [-0.013, 0.072, -7.398], [-4.243, 0.085, -7.38], [-12.744, 4.501, -5.309], [-8.496, 4.501, -5.309], [-4.248, 4.501, -5.309], [-16.992, 4.501, -5.309], [-14.868, 2.953, -5.309], [-10.62, 2.953, -5.309], [-6.372, 2.953, -5.309], [-2.124, 2.953, -5.309], [-12.744, 0.047, -3.186], [-14.868, 1.5, -3.186], [-8.496, 0.047, -3.186], [-10.62, 1.5, -3.186], [-4.248, 0.047, -3.186], [-6.372, 1.5, -3.186], [-16.992, 0.047, -3.186], [-2.124, 1.5, -3.186], [-12.744, 4.501, -1.062], [-8.496, 4.501, -1.062], [-4.248, 4.501, -1.062], [-16.992, 4.501, -1.062], [-14.868, 2.953, -1.062], [-10.62, 2.953, -1.062], [-6.372, 2.953, -1.062], [-2.124, 2.953, -1.062], [-12.744, 0.047, 1.062], [-14.868, 1.5, 1.062], [-8.496, 0.047, 1.062], [-10.62, 1.5, 1.062], [-4.248, 0.047, 1.062], [-6.372, 1.5, 1.062], [-16.992, 0.047, 1.062], [-2.124, 1.5, 1.062], [-12.744, 4.501, 3.186], [-8.496, 4.501, 3.186], [-4.248, 4.501, 3.186], [-16.992, 4.501, 3.186], [-14.868, 2.953, 3.186], [-10.62, 2.953, 3.186], [-6.372, 2.953, 3.186], [-2.124, 2.953, 3.186], [-12.744, 0.047, 5.309], [-14.868, 1.5, 5.309], [-8.496, 0.047, 5.309], [-10.62, 1.5, 5.309], [-4.248, 0.047, 5.309], [-6.372, 1.5, 5.309], [-16.992, 0.047, 5.309], [-2.124, 1.5, 5.309], [-10.623, 2.991, 7.386], [-8.475, 4.478, 7.397], [-12.771, 4.478, 7.397], [-14.917, 2.957, 7.43], [-6.329, 2.957, 7.43], [-4.218, 4.514, 7.463], [-0.035, 4.515, 7.464], [-2.126, 2.912, 7.488], [-12.734, 0.086, 9.455], [-8.519, 0.088, 9.452], [-10.627, 1.512, 9.464], [-14.886, 1.445, 9.512], [-6.365, 1.444, 9.511], [-0.039, 0.015, 9.643], [-4.218, 0.015, 9.641], [-2.129, 1.521, 9.686], [-12.702, 4.551, 11.54], [-8.554, 4.549, 11.535], [-10.629, 2.948, 11.566], [-6.502, 2.907, 11.588], [-14.751, 2.904, 11.593], [-16.928, 4.387, 11.728], [-4.323, 4.386, 11.724], [-2.129, 2.863, 11.972], [-2.128, 1.238, 14.016], [-12.497, 5.373, 14.014], [-8.768, 5.373, 14.006], [-16.136, 5.326, 14.053], [-5.119, 5.336, 14.041], [-6.96, 2.268, 14.067], [-14.303, 2.266, 14.076], [-10.634, 2.245, 14.065], [-12.447, 2.856, 15.24], [-8.816, 2.856, 15.232], [-10.629, 0.538, 15.365], [-6.972, 0.577, 15.399], [-14.288, 0.578, 15.413], [-15.914, 2.873, 15.435], [-5.34, 2.872, 15.417], [-2.13, 2.781, 15.548], [-3.551, 0.632, 15.567], [-0.711, 0.632, 15.574], [-10.627, 4.202, 16.14], [-3.698, 4.316, 16.305], [-0.567, 4.315, 16.319], [-7.082, 4.244, 16.206], [-14.173, 4.245, 16.228], [-8.854, 1.2, 16.896], [-12.399, 1.202, 16.906], [-15.887, 1.244, 17.04], [-5.373, 1.246, 17.023], [-2.135, 1.306, 17.291], [-12.358, 3.503, 17.818], [-8.887, 3.502, 17.812], [-5.431, 3.548, 17.962], [-15.829, 3.544, 17.976], [-10.624, 5.88, 17.87], [-2.144, 3.574, 18.09], [-7.143, 5.898, 17.934], [-14.106, 5.905, 17.947], [-0.48, 5.866, 18.119], [-3.799, 5.864, 18.108], [-3.847, 2.242, 19.131], [-7.194, 2.223, 18.922], [-10.618, 2.23, 18.881], [-14.053, 2.233, 18.942], [-0.44, 2.248, 19.139], [-2.149, 5.196, 19.741], [-5.536, 5.192, 19.618], [-8.905, 5.195, 19.459], [-12.332, 5.199, 19.466], [-15.73, 5.202, 19.623], [-2.154, 2.913, 20.698], [-5.585, 2.911, 20.618], [-8.897, 2.915, 20.502], [-12.318, 2.918, 20.5], [-15.689, 2.925, 20.609], [-3.867, 0.527, 20.701], [-7.237, 0.548, 20.569], [-10.609, 0.531, 20.497], [-14.009, 0.538, 20.564], [-0.436, 0.522, 20.7], [-3.866, 4.231, 21.717], [-7.239, 4.261, 21.622], [-10.606, 4.233, 21.544], [-14.001, 4.244, 21.613], [-0.44, 4.222, 21.711], [-2.161, 1.232, 22.306], [-5.539, 1.252, 22.259], [-8.912, 1.24, 22.147], [-12.307, 1.227, 22.128], [-15.732, 1.239, 22.23], [-2.163, 3.534, 23.338], [-5.536, 3.547, 23.303], [-8.908, 3.537, 23.18], [-12.301, 3.53, 23.155], [-15.735, 3.534, 23.247], [-3.855, 5.909, 23.352], [-7.204, 5.914, 23.267], [-10.598, 5.91, 23.17], [-14.038, 5.926, 23.225], [-0.461, 5.916, 23.323], [-3.85, 2.197, 24.394], [-7.228, 2.19, 24.273], [-10.605, 2.196, 24.156], [-14.026, 2.203, 24.201], [-0.439, 2.2, 24.345], [-2.137, 5.222, 24.952], [-5.544, 5.223, 24.937], [-8.908, 5.231, 24.779], [-12.322, 5.258, 24.732], [-15.732, 5.225, 24.845]]}}, {"contact_face": "(110)", "contact_strains_percent": [3.4, 0.6], "area_angstrom2": 76.5, "formula": "As18Ge32In38Ni38P20", "electron_barrier_eV": -0.07, "hole_barrier_eV": 0.82, "interface_energy_J_per_m2": 0.84, "rough_electron_barriers_at_the_semiconductors_upper_and_lower_faces_from_the_field_in_its_middle_eV": [-0.01, -0.12], "k_mesh": [4, 2, 1], "largest_force_eV_per_angstrom": 0.054, "relaxation_settled": true, "thickest_mixed_layer_angstrom": 0.1, "contact_atoms": 70, "contact_atoms_over_3.6_angstrom_from_the_semiconductors": 38, "structure_from_the_learned_potential": {"lattice_angstrom": [[0.0, 6.001, 0.0], [-12.744, 0.0, 0.0], [5.922, 2.472, 38.584]], "species": ["Ni", "Ni", "Ni", "Ni", "Ge", "Ge", "Ge", "Ge", "Ni", "Ni", "Ge", "Ge", "Ge", "Ni", "Ge", "Ni", "Ni", "Ni", "Ni", "Ni", "P", "P", "Ni", "In", "In", "In", "P", "In", "In", "As", "As", "As", "In", "P", "P", "In", "In", "In", "P", "As", "As", "As", "In", "In", "In", "In", "P", "In", "P", "In", "P", "As", "As", "As", "In", "In", "In", "In", "P", "In", "P", "In", "P", "As", "As", "As", "In", "In", "In", "In", "P", "In", "P", "In", "P", "As", "In", "In", "In", "As", "As", "In", "P", "P", "In", "In", "P", "As", "In", "In", "In", "As", "As", "In", "In", "P", "P", "Ni", "Ni", "Ni", "Ni", "Ni", "Ge", "Ge", "Ge", "Ge", "Ni", "Ni", "Ni", "Ni", "Ge", "Ge", "Ge", "Ge", "Ni", "Ni", "Ni", "Ni", "Ge", "Ge", "Ge", "Ge", "Ni", "Ni", "Ni", "Ni", "Ge", "Ge", "Ge", "Ge", "Ni", "Ni", "Ni", "Ni", "Ge", "Ge", "Ge", "Ge", "Ni", "Ni", "Ni", "Ni", "Ge", "Ge", "Ge", "Ge"], "cartesian_positions_angstrom": [[-10.925, 2.825, -15.862], [-7.683, 5.746, -15.805], [-1.368, 5.74, -15.866], [-4.565, 2.838, -15.774], [-5.386, 0.495, -15.315], [-12.091, 0.717, -15.191], [-2.824, 1.418, -15.109], [-9.156, 1.332, -14.938], [-3.594, 5.129, -14.518], [-6.855, 2.081, -14.391], [-7.762, 4.305, -13.932], [-10.688, 4.208, -13.84], [-1.322, 4.4, -13.825], [-12.509, 2.625, -13.785], [-5.206, 3.648, -13.552], [-2.999, 2.948, -13.328], [-10.706, 0.547, -13.271], [-1.618, 0.676, -13.296], [-6.147, 5.834, -13.193], [-8.937, 2.559, -12.94], [-7.035, 1.584, -12.121], [-10.995, 2.375, -12.091], [-4.907, 1.907, -12.006], [-3.88, 5.448, -11.84], [-8.807, 5.71, -11.722], [-12.586, 5.802, -11.732], [-2.646, 1.718, -11.632], [-6.288, 2.822, -9.764], [-10.661, 2.979, -9.549], [-8.452, 4.401, -9.507], [-0.023, 4.537, -9.471], [-4.227, 4.446, -9.475], [-2.106, 2.928, -9.43], [-6.385, 1.534, -7.503], [-10.598, 1.487, -7.467], [-8.462, 0.038, -7.435], [-4.291, 0.074, -7.408], [-12.726, 0.087, -7.368], [-2.121, 1.458, -7.374], [-8.496, 4.501, -5.309], [-4.248, 4.501, -5.309], [-12.744, 4.501, -5.309], [-10.62, 2.953, -5.309], [-6.372, 2.953, -5.309], [-2.124, 2.953, -5.309], [-8.496, 0.047, -3.186], [-10.62, 1.5, -3.186], [-4.248, 0.047, -3.186], [-6.372, 1.5, -3.186], [-12.744, 0.047, -3.186], [-2.124, 1.5, -3.186], [-8.496, 4.501, -1.062], [-4.248, 4.501, -1.062], [-12.744, 4.501, -1.062], [-10.62, 2.953, -1.062], [-6.372, 2.953, -1.062], [-2.124, 2.953, -1.062], [-8.496, 0.047, 1.062], [-10.62, 1.5, 1.062], [-4.248, 0.047, 1.062], [-6.372, 1.5, 1.062], [-12.744, 0.047, 1.062], [-2.124, 1.5, 1.062], [-8.496, 4.501, 3.186], [-4.248, 4.501, 3.186], [-12.744, 4.501, 3.186], [-10.62, 2.953, 3.186], [-6.372, 2.953, 3.186], [-2.124, 2.953, 3.186], [-8.496, 0.047, 5.309], [-10.62, 1.5, 5.309], [-4.248, 0.047, 5.309], [-6.372, 1.5, 5.309], [-12.744, 0.047, 5.309], [-2.124, 1.5, 5.309], [-12.74, 4.483, 7.4], [-2.146, 2.972, 7.403], [-10.602, 2.962, 7.406], [-6.383, 2.942, 7.442], [-8.486, 4.516, 7.475], [-4.273, 4.51, 7.47], [-0.007, 0.048, 9.493], [-2.145, 1.467, 9.485], [-10.61, 1.49, 9.509], [-8.483, 0.057, 9.613], [-4.27, 0.054, 9.603], [-6.379, 1.54, 9.624], [-0.066, 4.334, 11.498], [-10.506, 2.99, 11.583], [-2.268, 2.84, 11.627], [-6.449, 2.982, 11.785], [-4.286, 4.567, 11.835], [-8.467, 4.72, 11.925], [-5.99, 0.375, 13.331], [-0.131, 5.948, 13.523], [-10.28, 1.162, 13.516], [-2.523, 1.102, 13.561], [-8.41, 0.045, 13.937], [-3.838, 5.336, 14.094], [-7.103, 2.417, 14.38], [-10.621, 5.165, 14.455], [-0.93, 2.268, 14.606], [-4.942, 3.211, 14.742], [-11.422, 2.968, 14.806], [-8.712, 3.924, 15.078], [-2.271, 4.034, 15.192], [-3.267, 1.691, 15.576], [-9.537, 1.632, 15.617], [-6.5, 4.703, 15.629], [-0.056, 4.583, 15.843], [-7.292, 0.904, 16.161], [-0.946, 0.829, 16.39], [-4.594, 5.945, 16.44], [-11.004, -0.001, 16.605], [-5.498, 2.285, 16.976], [-11.88, 2.246, 17.069], [-8.729, 5.285, 17.079], [-2.34, 5.225, 17.275], [-9.574, 2.982, 17.595], [-3.236, 2.942, 17.64], [-6.882, 3.952, 17.913], [-0.528, 3.851, 18.049], [-7.753, 1.642, 18.438], [-1.405, 1.602, 18.597], [-4.627, 4.654, 18.498], [-10.965, 4.616, 18.535], [-5.497, 0.96, 19.044], [-11.838, 0.909, 19.067], [-9.127, 5.984, 19.344], [-2.854, 5.978, 19.472], [-10.025, 2.288, 19.873], [-3.673, 2.264, 19.921], [-6.849, 5.265, 19.95], [-0.534, 5.266, 19.943], [-7.727, 2.953, 20.454], [-1.383, 2.981, 20.526], [-5.051, 3.92, 20.799], [-11.43, 3.939, 20.797], [-5.914, 1.668, 21.384], [-12.306, 1.617, 21.306], [-2.777, 4.61, 21.434], [-9.104, 4.639, 21.309], [-3.622, 0.975, 21.954], [-10.0, 0.907, 21.825], [-7.27, 5.923, 22.326], [-0.926, 5.935, 22.217]]}, "structure_relaxed_in_r2scan": {"lattice_angstrom": [[0.0, 6.001, 0.0], [-12.744, 0.0, 0.0], [5.916, 2.459, 38.606]], "species": ["Ni", "Ni", "Ni", "Ni", "Ge", "Ge", "Ge", "Ge", "Ni", "Ni", "Ge", "Ge", "Ge", "Ni", "Ge", "Ni", "Ni", "Ni", "Ni", "Ni", "P", "P", "Ni", "In", "In", "In", "P", "In", "In", "As", "As", "As", "In", "P", "P", "In", "In", "In", "P", "As", "As", "As", "In", "In", "In", "In", "P", "In", "P", "In", "P", "As", "As", "As", "In", "In", "In", "In", "P", "In", "P", "In", "P", "As", "As", "As", "In", "In", "In", "In", "P", "In", "P", "In", "P", "As", "In", "In", "In", "As", "As", "In", "P", "P", "In", "In", "P", "As", "In", "In", "In", "As", "As", "In", "In", "P", "P", "Ni", "Ni", "Ni", "Ni", "Ni", "Ge", "Ge", "Ge", "Ge", "Ni", "Ni", "Ni", "Ni", "Ge", "Ge", "Ge", "Ge", "Ni", "Ni", "Ni", "Ni", "Ge", "Ge", "Ge", "Ge", "Ni", "Ni", "Ni", "Ni", "Ge", "Ge", "Ge", "Ge", "Ni", "Ni", "Ni", "Ni", "Ge", "Ge", "Ge", "Ge", "Ni", "Ni", "Ni", "Ni", "Ge", "Ge", "Ge", "Ge"], "cartesian_positions_angstrom": [[-10.919, 2.84, -15.885], [-7.668, 5.741, -15.822], [-1.337, 5.744, -15.832], [-4.548, 2.838, -15.77], [-5.378, 0.501, -15.316], [-12.024, 0.711, -15.256], [-2.776, 1.434, -15.114], [-9.16, 1.322, -14.951], [-3.596, 5.143, -14.522], [-6.864, 2.074, -14.39], [-7.78, 4.295, -13.956], [-10.698, 4.154, -13.818], [-1.344, 4.403, -13.833], [-12.52, 2.597, -13.821], [-5.218, 3.652, -13.55], [-3.017, 2.947, -13.341], [-10.704, 0.513, -13.288], [-1.675, 0.652, -13.244], [-6.19, 5.821, -13.214], [-8.953, 2.542, -12.942], [-7.049, 1.582, -12.138], [-11.02, 2.319, -12.076], [-4.952, 1.91, -12.009], [-3.919, 5.472, -11.853], [-8.815, 5.68, -11.753], [-12.577, 5.774, -11.753], [-2.705, 1.756, -11.61], [-6.225, 2.818, -9.802], [-10.652, 2.972, -9.542], [-8.43, 4.388, -9.524], [-0.011, 4.53, -9.473], [-4.21, 4.488, -9.462], [-2.113, 2.949, -9.424], [-6.38, 1.546, -7.5], [-10.588, 1.482, -7.446], [-8.452, 0.028, -7.457], [-4.28, 0.092, -7.409], [-12.719, 0.085, -7.377], [-2.111, 1.47, -7.366], [-8.496, 4.501, -5.309], [-4.248, 4.501, -5.309], [-12.744, 4.501, -5.309], [-10.62, 2.953, -5.309], [-6.372, 2.953, -5.309], [-2.124, 2.953, -5.309], [-8.496, 0.047, -3.186], [-10.62, 1.5, -3.186], [-4.248, 0.047, -3.186], [-6.372, 1.5, -3.186], [-12.744, 0.047, -3.186], [-2.124, 1.5, -3.186], [-8.496, 4.501, -1.062], [-4.248, 4.501, -1.062], [-12.744, 4.501, -1.062], [-10.62, 2.953, -1.062], [-6.372, 2.953, -1.062], [-2.124, 2.953, -1.062], [-8.496, 0.047, 1.062], [-10.62, 1.5, 1.062], [-4.248, 0.047, 1.062], [-6.372, 1.5, 1.062], [-12.744, 0.047, 1.062], [-2.124, 1.5, 1.062], [-8.496, 4.501, 3.186], [-4.248, 4.501, 3.186], [-12.744, 4.501, 3.186], [-10.62, 2.953, 3.186], [-6.372, 2.953, 3.186], [-2.124, 2.953, 3.186], [-8.496, 0.047, 5.309], [-10.62, 1.5, 5.309], [-4.248, 0.047, 5.309], [-6.372, 1.5, 5.309], [-12.744, 0.047, 5.309], [-2.124, 1.5, 5.309], [-12.747, 4.492, 7.39], [-2.152, 2.982, 7.407], [-10.607, 2.973, 7.406], [-6.388, 2.948, 7.451], [-8.491, 4.526, 7.468], [-4.281, 4.518, 7.461], [-0.012, 0.059, 9.489], [-2.159, 1.474, 9.471], [-10.624, 1.522, 9.507], [-8.499, 0.081, 9.61], [-4.289, 0.057, 9.608], [-6.39, 1.564, 9.632], [-0.095, 4.352, 11.479], [-10.53, 3.029, 11.599], [-2.265, 2.849, 11.622], [-6.48, 2.981, 11.841], [-4.301, 4.574, 11.818], [-8.484, 4.744, 11.904], [-5.99, 0.329, 13.394], [-0.081, 5.948, 13.537], [-10.335, 1.169, 13.481], [-2.501, 1.118, 13.567], [-8.425, 0.09, 13.898], [-3.794, 5.356, 14.043], [-7.033, 2.413, 14.406], [-10.572, 5.159, 14.498], [-0.936, 2.263, 14.623], [-4.913, 3.24, 14.766], [-11.411, 2.967, 14.785], [-8.674, 3.916, 15.075], [-2.272, 4.036, 15.208], [-3.272, 1.679, 15.571], [-9.57, 1.605, 15.601], [-6.496, 4.716, 15.635], [-0.04, 4.576, 15.84], [-7.323, 0.901, 16.175], [-0.954, 0.825, 16.4], [-4.582, 5.924, 16.459], [-10.998, -0.013, 16.621], [-5.513, 2.274, 16.964], [-11.872, 2.249, 17.066], [-8.721, 5.262, 17.099], [-2.321, 5.196, 17.299], [-9.56, 2.959, 17.575], [-3.24, 2.914, 17.639], [-6.871, 3.954, 17.922], [-0.522, 3.834, 18.062], [-7.752, 1.628, 18.472], [-1.399, 1.585, 18.603], [-4.602, 4.64, 18.522], [-10.959, 4.599, 18.528], [-5.484, 0.955, 19.026], [-11.851, 0.904, 19.072], [-9.126, 5.961, 19.358], [-2.846, 5.967, 19.495], [-10.039, 2.262, 19.848], [-3.662, 2.247, 19.925], [-6.838, 5.264, 19.956], [-0.527, 5.246, 19.948], [-7.74, 2.941, 20.47], [-1.373, 2.952, 20.54], [-5.051, 3.909, 20.813], [-11.417, 3.936, 20.802], [-5.926, 1.669, 21.357], [-12.286, 1.602, 21.325], [-2.778, 4.584, 21.435], [-9.102, 4.628, 21.314], [-3.624, 0.974, 21.967], [-9.98, 0.917, 21.84], [-7.267, 5.914, 22.327], [-0.923, 5.905, 22.223]]}}, {"contact_face": "(001)", "contact_strains_percent": [6.6, -2.1], "area_angstrom2": 76.5, "formula": "As18Ge40In39Ni48P21", "electron_barrier_eV": -0.02, "hole_barrier_eV": 0.77, "interface_energy_J_per_m2": 0.88, "k_mesh": [4, 4, 1], "largest_force_eV_per_angstrom": 0.061, "relaxation_settled": true, "thickest_mixed_layer_angstrom": 0.0, "contact_atoms": 88, "contact_atoms_over_3.6_angstrom_from_the_semiconductors": 56, "structure_from_the_learned_potential": {"lattice_angstrom": [[4.248, 6.001, 0.0], [-8.496, 6.001, 0.0], [1.195, -2.859, 42.932]], "species": ["Ni", "Ni", "Ni", "Ni", "Ge", "Ge", "Ge", "Ge", "Ge", "Ge", "Ge", "Ge", "Ni", "Ni", "Ni", "Ni", "Ni", "Ni", "Ni", "Ni", "P", "P", "In", "In", "P", "In", "In", "As", "In", "As", "In", "As", "P", "In", "P", "In", "P", "In", "As", "As", "As", "In", "In", "In", "In", "P", "In", "P", "In", "P", "As", "As", "As", "In", "In", "In", "In", "P", "In", "P", "In", "P", "As", "As", "As", "In", "In", "In", "In", "P", "In", "P", "In", "P", "As", "In", "In", "As", "In", "As", "In", "P", "In", "P", "In", "P", "As", "In", "As", "As", "In", "In", "In", "P", "In", "In", "P", "P", "Ni", "Ni", "Ni", "Ni", "Ni", "Ni", "Ni", "Ni", "Ge", "Ge", "Ge", "Ge", "Ge", "Ge", "Ge", "Ge", "Ni", "Ni", "Ni", "Ni", "Ni", "Ni", "Ni", "Ni", "Ge", "Ge", "Ge", "Ge", "Ge", "Ge", "Ge", "Ge", "Ni", "Ni", "Ni", "Ni", "Ni", "Ni", "Ni", "Ni", "Ge", "Ge", "Ge", "Ge", "Ge", "Ge", "Ge", "Ge", "Ni", "Ni", "Ni", "Ni", "Ni", "Ni", "Ni", "Ni", "Ge", "Ge", "Ge", "Ge", "Ge", "Ge", "Ge", "Ge", "Ni", "Ni", "Ni", "Ni"], "cartesian_positions_angstrom": [[-4.254, 5.833, -15.999], [2.121, 5.837, -15.988], [-2.166, 8.946, -15.861], [-0.058, 2.915, -15.768], [-2.037, 6.578, -15.332], [2.212, 3.555, -15.259], [-4.091, 3.468, -15.263], [0.019, 0.601, -15.175], [0.881, 6.625, -14.239], [-3.488, 9.976, -14.052], [-1.416, 3.926, -14.058], [-5.115, 6.569, -13.977], [-5.468, 4.161, -13.497], [-3.057, 7.726, -13.476], [0.898, 4.236, -13.366], [-5.434, 8.768, -13.218], [-7.245, 6.267, -13.189], [-0.798, 1.822, -13.14], [-1.165, 6.129, -13.174], [-3.361, 2.69, -13.063], [-1.233, 8.223, -12.287], [1.177, 2.294, -12.195], [3.29, 5.282, -12.109], [-3.41, 5.264, -12.102], [-2.228, 1.699, -11.443], [0.312, 5.72, -11.22], [-1.956, 9.033, -9.836], [-4.301, 10.339, -9.762], [-6.44, 8.719, -9.656], [-4.148, 4.689, -9.593], [-2.135, 3.038, -9.286], [0.079, 4.374, -9.095], [-2.116, 7.647, -7.555], [-4.254, 11.894, -7.542], [-6.403, 7.402, -7.457], [-4.194, 6.123, -7.407], [2.164, 7.428, -7.343], [-0.044, 6.199, -7.267], [-4.248, 4.501, -5.309], [-4.248, 10.502, -5.309], [0.0, 4.501, -5.309], [-2.124, 8.954, -5.309], [-6.372, 8.954, -5.309], [-2.124, 2.953, -5.309], [-4.248, 6.048, -3.186], [-2.124, 7.501, -3.186], [0.0, 0.047, -3.186], [-6.372, 7.501, -3.186], [0.0, 6.048, -3.186], [-2.124, 1.5, -3.186], [-4.248, 4.501, -1.062], [-4.248, 10.502, -1.062], [0.0, 4.501, -1.062], [-2.124, 8.954, -1.062], [-6.372, 8.954, -1.062], [-2.124, 2.953, -1.062], [-4.248, 6.048, 1.062], [-2.124, 7.501, 1.062], [0.0, 0.047, 1.062], [-6.372, 7.501, 1.062], [0.0, 6.048, 1.062], [-2.124, 1.5, 1.062], [-4.248, 4.501, 3.186], [-4.248, 10.502, 3.186], [0.0, 4.501, 3.186], [-2.124, 8.954, 3.186], [-6.372, 8.954, 3.186], [-2.124, 2.953, 3.186], [-4.248, 6.048, 5.309], [-2.124, 7.501, 5.309], [0.0, 0.047, 5.309], [-6.372, 7.501, 5.309], [0.0, 6.048, 5.309], [-2.124, 1.5, 5.309], [0.005, 4.478, 7.367], [-2.12, 2.971, 7.374], [-2.109, 8.988, 7.442], [-4.279, 10.458, 7.45], [-6.396, 8.892, 7.479], [-4.222, 4.544, 7.482], [-0.021, 6.154, 9.356], [2.158, 7.449, 9.432], [-4.187, 6.158, 9.58], [-6.432, 7.377, 9.607], [-4.286, 11.88, 9.658], [-2.078, 7.631, 9.663], [0.05, 4.381, 11.247], [-2.199, 3.092, 11.347], [-4.178, 4.755, 11.794], [-4.307, 10.264, 11.828], [-6.477, 8.69, 11.811], [-1.931, 8.999, 11.934], [0.288, 5.828, 13.312], [-2.258, 1.749, 13.488], [3.445, 5.197, 14.194], [-3.168, 5.207, 14.269], [1.29, 2.215, 14.348], [-1.11, 8.136, 14.357], [-0.81, 1.67, 15.111], [1.03, 4.258, 15.277], [-3.319, 2.646, 15.263], [-5.41, 4.199, 15.308], [-3.034, 7.72, 15.324], [-0.975, 6.135, 15.517], [-7.204, 6.281, 15.533], [-5.43, 8.78, 15.593], [-3.322, 9.907, 16.077], [-1.125, 3.766, 16.129], [-4.968, 6.508, 16.138], [1.377, 6.458, 16.26], [-0.113, 0.922, 17.325], [-4.228, 3.813, 17.294], [2.022, 3.88, 17.415], [-2.244, 6.916, 17.393], [0.046, 7.509, 17.922], [-6.315, 7.509, 17.941], [-2.072, 4.624, 18.058], [-4.253, 10.571, 18.09], [-2.083, 9.093, 18.367], [2.196, 6.061, 18.517], [-4.216, 5.99, 18.442], [0.007, 3.065, 18.448], [-4.369, 8.383, 19.07], [-0.099, 5.425, 19.115], [-6.504, 5.422, 19.088], [-2.272, 2.433, 19.09], [3.461, 5.155, 20.286], [-0.812, 8.162, 20.156], [1.333, 2.139, 20.175], [-2.928, 5.159, 20.254], [1.18, 4.505, 20.835], [-3.084, 7.511, 20.832], [-0.961, 1.521, 20.817], [-5.202, 4.51, 20.806], [-5.202, 8.999, 21.351], [-0.952, 6.036, 21.349], [-7.317, 6.028, 21.363], [-3.095, 3.01, 21.347], [-2.904, 9.649, 21.943], [1.34, 6.641, 21.954], [-5.036, 6.632, 21.948], [-0.787, 3.646, 21.95], [2.002, 3.918, 23.086], [-2.258, 6.939, 23.077], [-0.141, 0.942, 23.076], [-4.396, 3.94, 23.068], [-4.184, 10.58, 23.682], [0.026, 7.57, 23.659], [-6.337, 7.532, 23.68], [-2.098, 4.57, 23.668], [-2.094, 9.072, 24.2], [2.16, 6.046, 24.206], [-4.208, 6.063, 24.199], [0.038, 3.076, 24.208], [-4.357, 8.416, 24.76], [-0.162, 5.458, 24.818], [-6.478, 5.414, 24.897], [-2.246, 2.415, 24.749], [3.488, 5.168, 25.933], [-0.816, 8.175, 25.937], [1.315, 2.114, 25.915], [-2.92, 5.182, 25.959], [1.183, 4.494, 26.472], [-3.093, 7.568, 26.59], [-0.971, 1.527, 26.534], [-5.194, 4.505, 26.68]]}, "structure_relaxed_in_r2scan": {"lattice_angstrom": [[4.248, 6.001, 0.0], [-8.496, 6.001, 0.0], [1.211, -2.872, 42.906]], "species": ["Ni", "Ni", "Ni", "Ni", "Ge", "Ge", "Ge", "Ge", "Ge", "Ge", "Ge", "Ge", "Ni", "Ni", "Ni", "Ni", "Ni", "Ni", "Ni", "Ni", "P", "P", "In", "In", "P", "In", "In", "As", "In", "As", "In", "As", "P", "In", "P", "In", "P", "In", "As", "As", "As", "In", "In", "In", "In", "P", "In", "P", "In", "P", "As", "As", "As", "In", "In", "In", "In", "P", "In", "P", "In", "P", "As", "As", "As", "In", "In", "In", "In", "P", "In", "P", "In", "P", "As", "In", "In", "As", "In", "As", "In", "P", "In", "P", "In", "P", "As", "In", "As", "As", "In", "In", "In", "P", "In", "In", "P", "P", "Ni", "Ni", "Ni", "Ni", "Ni", "Ni", "Ni", "Ni", "Ge", "Ge", "Ge", "Ge", "Ge", "Ge", "Ge", "Ge", "Ni", "Ni", "Ni", "Ni", "Ni", "Ni", "Ni", "Ni", "Ge", "Ge", "Ge", "Ge", "Ge", "Ge", "Ge", "Ge", "Ni", "Ni", "Ni", "Ni", "Ni", "Ni", "Ni", "Ni", "Ge", "Ge", "Ge", "Ge", "Ge", "Ge", "Ge", "Ge", "Ni", "Ni", "Ni", "Ni", "Ni", "Ni", "Ni", "Ni", "Ge", "Ge", "Ge", "Ge", "Ge", "Ge", "Ge", "Ge", "Ni", "Ni", "Ni", "Ni"], "cartesian_positions_angstrom": [[-4.242, 5.882, -15.951], [2.109, 5.829, -15.921], [-2.174, 8.939, -15.855], [-0.062, 2.939, -15.717], [-1.991, 6.555, -15.337], [2.245, 3.525, -15.248], [-4.091, 3.472, -15.259], [0.024, 0.612, -15.163], [0.79, 6.681, -14.275], [-3.498, 9.976, -14.075], [-1.456, 3.96, -14.069], [-5.121, 6.54, -13.919], [-5.488, 4.129, -13.502], [-3.047, 7.731, -13.531], [0.904, 4.228, -13.386], [-5.417, 8.752, -13.188], [-7.264, 6.241, -13.179], [-0.791, 1.861, -13.128], [-1.196, 6.126, -13.149], [-3.368, 2.713, -13.052], [-1.23, 8.207, -12.296], [1.173, 2.298, -12.222], [3.222, 5.305, -12.184], [-3.427, 5.272, -12.104], [-2.26, 1.715, -11.45], [0.265, 5.712, -11.221], [-1.954, 9.052, -9.86], [-4.304, 10.367, -9.812], [-6.414, 8.708, -9.667], [-4.137, 4.695, -9.588], [-2.129, 3.036, -9.29], [0.102, 4.348, -9.091], [-2.11, 7.659, -7.555], [-4.25, 11.885, -7.565], [-6.398, 7.403, -7.44], [-4.185, 6.126, -7.405], [2.172, 7.43, -7.339], [-0.04, 6.196, -7.286], [-4.248, 4.501, -5.309], [-4.248, 10.502, -5.309], [0.0, 4.501, -5.309], [-2.124, 8.954, -5.309], [-6.372, 8.954, -5.309], [-2.124, 2.953, -5.309], [-4.248, 6.048, -3.186], [-2.124, 7.501, -3.186], [0.0, 0.047, -3.186], [-6.372, 7.501, -3.186], [0.0, 6.048, -3.186], [-2.124, 1.5, -3.186], [-4.248, 4.501, -1.062], [-4.248, 10.502, -1.062], [0.0, 4.501, -1.062], [-2.124, 8.954, -1.062], [-6.372, 8.954, -1.062], [-2.124, 2.953, -1.062], [-4.248, 6.048, 1.062], [-2.124, 7.501, 1.062], [0.0, 0.047, 1.062], [-6.372, 7.501, 1.062], [0.0, 6.048, 1.062], [-2.124, 1.5, 1.062], [-4.248, 4.501, 3.186], [-4.248, 10.502, 3.186], [0.0, 4.501, 3.186], [-2.124, 8.954, 3.186], [-6.372, 8.954, 3.186], [-2.124, 2.953, 3.186], [-4.248, 6.048, 5.309], [-2.124, 7.501, 5.309], [0.0, 0.047, 5.309], [-6.372, 7.501, 5.309], [0.0, 6.048, 5.309], [-2.124, 1.5, 5.309], [0.004, 4.48, 7.363], [-2.12, 2.969, 7.382], [-2.111, 8.991, 7.451], [-4.282, 10.468, 7.45], [-6.397, 8.894, 7.488], [-4.222, 4.548, 7.48], [-0.025, 6.147, 9.366], [2.148, 7.453, 9.432], [-4.18, 6.156, 9.588], [-6.434, 7.376, 9.598], [-4.293, 11.878, 9.675], [-2.074, 7.643, 9.661], [0.022, 4.358, 11.234], [-2.25, 3.098, 11.352], [-4.192, 4.799, 11.828], [-4.316, 10.26, 11.834], [-6.488, 8.677, 11.828], [-1.926, 9.012, 11.95], [0.3, 5.777, 13.321], [-2.28, 1.723, 13.467], [3.459, 5.2, 14.217], [-3.12, 5.155, 14.324], [1.289, 2.205, 14.388], [-1.147, 8.18, 14.394], [-0.846, 1.676, 15.108], [1.045, 4.261, 15.274], [-3.357, 2.603, 15.255], [-5.384, 4.244, 15.313], [-3.058, 7.697, 15.333], [-0.969, 6.164, 15.51], [-7.227, 6.295, 15.577], [-5.432, 8.785, 15.632], [-3.295, 9.899, 16.064], [-1.079, 3.755, 16.161], [-4.978, 6.509, 16.165], [1.417, 6.452, 16.286], [-0.144, 0.965, 17.335], [-4.24, 3.826, 17.302], [1.997, 3.898, 17.434], [-2.243, 6.94, 17.4], [0.056, 7.518, 17.895], [-6.32, 7.52, 17.943], [-2.073, 4.63, 18.026], [-4.253, 10.567, 18.05], [-2.059, 9.091, 18.411], [2.2, 6.059, 18.572], [-4.199, 6.01, 18.466], [0.022, 3.072, 18.524], [-4.394, 8.419, 19.079], [-0.134, 5.463, 19.131], [-6.531, 5.441, 19.087], [-2.289, 2.457, 19.094], [3.507, 5.126, 20.272], [-0.776, 8.143, 20.156], [1.381, 2.113, 20.181], [-2.886, 5.146, 20.24], [1.179, 4.523, 20.8], [-3.092, 7.521, 20.797], [-0.964, 1.528, 20.797], [-5.2, 4.521, 20.776], [-5.204, 9.013, 21.402], [-0.954, 6.047, 21.385], [-7.319, 6.018, 21.4], [-3.097, 3.024, 21.362], [-2.866, 9.629, 21.944], [1.38, 6.625, 21.956], [-5.007, 6.62, 21.949], [-0.742, 3.627, 21.945], [1.967, 3.946, 23.08], [-2.29, 6.962, 23.071], [-0.159, 0.953, 23.077], [-4.418, 3.966, 23.065], [-4.175, 10.558, 23.66], [0.032, 7.577, 23.6], [-6.323, 7.534, 23.654], [-2.09, 4.563, 23.606], [-2.08, 9.068, 24.226], [2.176, 6.037, 24.234], [-4.199, 6.067, 24.214], [0.05, 3.064, 24.226], [-4.378, 8.435, 24.776], [-0.202, 5.495, 24.804], [-6.503, 5.435, 24.892], [-2.287, 2.446, 24.747], [3.538, 5.134, 25.922], [-0.759, 8.158, 25.928], [1.347, 2.094, 25.904], [-2.899, 5.164, 25.936], [1.191, 4.51, 26.387], [-3.079, 7.567, 26.56], [-0.984, 1.515, 26.458], [-5.212, 4.501, 26.63]]}}], "notes_on_the_results": {"notes": ["at electron barriers under 0.10 eV the Fermi level is inside r²SCAN's own conduction band, whose electrons may hold the barrier up", "the search could add or remove atoms at the chemical potentials given, as if from a reservoir, and the interface energy includes what that gained; had the two crystals been their only source, with pure elements left over or the alloy's proportions shifted, the same cells would give 1.01 J/m², or less if those elements reacted in turn"]}, "run_times": ["structure search with the learned potential PET-MAD, 4 runs (146 to 216 atoms): 497 to 1,244 s each on 16 vCPUs (AMD EPYC, Intel Xeon).", "r²SCAN relaxation in our DFT code (216 atoms): 399 s on 60 vCPUs (AMD EPYC).", "r²SCAN single point in our DFT code (216 atoms): 767 s on 60 vCPUs (AMD EPYC).", "r²SCAN relaxation in our DFT code, 2 runs (146 to 166 atoms): 162 to 304 s each on 16 vCPUs (AMD EPYC).", "r²SCAN single point in our DFT code (146 atoms): 390 s on 16 vCPUs (Intel Xeon).", "r²SCAN single point in our DFT code (166 atoms): 400 s on 60 vCPUs (Intel Xeon)."]}